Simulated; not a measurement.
{"formula": "BaRh5As2", "space_group": "Immm", "property": "relaxed structure and formation energy", "method": {"name": "r²SCAN", "program": "dft", "known_error": "On compounds other than oxides and halides in our tests, it missed measured formation enthalpies by 0.06 eV per atom and volumes by 1.6% on average. Its competing phases and elements may have used any of our builds. Put on one zero, their energies agreed within 0.13 meV per atom in nine of ten, but about one magnetic run in fifty ended in another state."}, "notes": ["A learned potential took the relaxation's first steps, and DFT finished it. No distortion of lower symmetry was looked for, except any that an order of spins or orbitals brings, so the crystal may be unstable against one.", "The hull is built from a list of measured and predicted phases of these elements, in the same method. Most of those were relaxed by a learned potential and then loosely by DFT, which in a few left the potential's cell as it was.", "In our tests the cohesive energies of 22 transition metals missed by 0.4 eV per atom on average, and a compound carries its elements' errors in proportion.", "The states at the Fermi level are averaged over about 0.1 eV.", "A label such as Rh1 counts that element's sites, in the structure's order.", "The formation energy is relative to bcc Ba, fcc Rh and black As (not its usual form).", "Our list of phases has no other structure of this formula, so none was compared."], "values": {"formation_energy_eV_per_atom": -0.524, "energy_above_hull_meV_per_atom": 62, "cohesive_energy_eV_per_atom": 4.9, "band_gap_eV": 0.0, "states_at_fermi_level_per_eV_per_atom": 0.45, "unenhanced_sommerfeld_coefficient_mJ_per_K2_per_mol_of_atoms": 1.06, "density_g_per_cm3": 9.55, "volume_Å3_per_atom": 17.43, "magnetic_order": "none", "dimensions_of_bonding": 3, "is_polar": false, "nearest_neighbours_Å": {"Rh–As": 2.35, "Ba–As": 3.3}, "neighbours": {"Ba": "4 As at 3.30 Å and 8 Rh at 3.31 Å [4 more As at 4.23 Å]", "Rh1": "2 As at 2.35 Å (180° apart) and 8 Rh at 2.85 Å", "Rh2": "3 As (1 at 2.43 and 2 at 2.54 Å) and 6 Rh at 2.70 to 3.07 Å", "As": "7 Rh (1 at 2.35, 2 at 2.43 and 4 at 2.54 Å) and 2 Ba at 3.30 Å"}, "shortest_distances_of_other_pairs_Å": {"Ba–Ba": 3.97}, "lowest_mixture_of_other_formulas": [{"formula": "BaRh2As2", "space_group": "I4/mmm", "share_of_atoms": 0.625, "formation_energy_eV_per_atom": -0.937, "structure_is_from": "the Materials Project"}, {"formula": "Rh", "share_of_atoms": 0.375}], "energy_above_that_mixture_meV_per_atom": 62}, "structure": {"cell": {"a": 3.974, "b": 7.027, "c": 9.984}, "sites": [["Ba", "2a", 0, 0, 0], ["Rh", "2d", 0.5, 0, 0.5], ["Rh", "8l", 0, 0.1924, 0.3464], ["As", "4j", 0.5, 0, 0.2643]], "relaxed_in": "r²SCAN", "before_relaxation": {"source": "a guess, made by putting other elements into a known structure and scaling its cell", "space_group": "Immm", "cell": {"a": 4.023, "b": 7.179, "c": 9.915}, "sites": [["Ba", "2a", 0, 0, 0], ["Rh", "2d", 0.5, 0, 0.5], ["Rh", "8l", 0, 0.1939, 0.3505], ["As", "4j", 0.5, 0, 0.2572]]}}, "notes_on_the_results": {"notes": ["Through its 4 As, Ba shares edges with 2 Ba and 4 Rh, and corners with 20 Rh. Through its 2 As, Rh1 shares corners with 4 Ba and 12 Rh (Rh–As–Rh 71 to 117°). Through its 3 As, Rh2 shares edges with 1 Ba and 3 Rh, and corners with 4 Ba and 12 Rh (Rh–As–Rh 71 to 142°).", "No lower state came from starting with parallel spins."]}, "run_times": {"relaxation_and_ground_state": ["The learned potential PET-MAD, first guess at the structure, which DFT may not use (8 atoms): 10 s on 4 vCPUs (AMD EPYC).", "r²SCAN single point, 5 runs (8 atoms): from 9 s (288 k-points, light settings) to 20 s (640 k-points) on 4 vCPUs (AMD EPYC), summing to 70 s.", "r²SCAN relaxation (8 atoms, 288 k-points, 5 steps): 9 s on 16 vCPUs (AMD EPYC).", "r²SCAN single point with band energies (8 atoms, 320 k-points, bands at 286 k-points): 15 s on 16 vCPUs (AMD EPYC).", "Together these used 12 vCPU-minutes."]}}